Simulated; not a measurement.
{"formula": "Na2Dy2B2TeO10", "space_group": "P2_1/c", "property": "effective masses", "method": {"name": "r²SCAN without spin–orbit coupling or phonons, as the bare bands' conductivity masses, averaged over each edge's carriers at 300 K", "program": "Our DFT code and BoltzTraP2 26.3.1"}, "notes": ["A carrier's mass is the harmonic mean over directions.", "The distance to the next band is the least at one k-point, among the states within 0.1 eV of the edge.", "Real 4f levels, which are left out, can lie within the gap, and then take the place of a band edge.", "Coordinates of k are in the reciprocal axes of the conventional cell.", "The remaining notes are on the crystal's structure and ground state.", "Dy is calculated as trivalent, with its 4f electrons held in the core, so their moment and levels are left out. Its PAW file is pslibrary's, regenerated with an added f projector that was set by agreement with VASP.", "The gap in r²SCAN is usually too narrow, but the 4f levels that are left out, above all Pr's and Tb's, can really lie inside a wide gap, and make the real one narrower still.", "The ground state's values with spin–orbit coupling are our DFT code's without it, plus the changes that VASP finds in r²SCAN, since our DFT code can't add it with our PAW files that hold 4f electrons in the core."], "caution": "Some of these results are doubtful; see the notes after them.", "structure": {"cell": {"a": 6.29, "b": 9.949, "c": 6.735, "beta": 103.93}, "sites": [["Na", "4e", 0.412, 0.11, 0.832], ["Dy", "4e", 0.1261, 0.6672, 0.0224], ["B", "4e", 0.337, 0.0997, 0.3708], ["Te", "2a", 0, 0, 0], ["O", "4e", 0.0089, 0.1493, 0.8235], ["O", "4e", 0.1589, 0.6162, 0.3636], ["O", "4e", 0.2005, 0.0605, 0.4903], ["O", "4e", 0.2914, 0.0591, 0.1631], ["O", "4e", 0.4825, 0.6745, 0.0587]], "relaxed_in": "r²SCAN", "starting_structure": "a calculated one from the Materials Project"}, "values": {"electron_mass_mₑ": 0.71, "electron_masses_by_direction_mₑ": {"at 2° from the normal to the ab plane": 0.58, "along b": 0.69, "at 2° from a": 0.96}, "electron_density_of_states_mass_mₑ": 0.7, "effective_density_of_conduction_states_at_300_K_per_cm3": 1.5e+19, "conduction_bottom_at": "Γ", "distance_to_the_next_conduction_band_eV": 0.6, "hole_mass_mₑ": 16, "hole_masses_by_direction_mₑ": {"at 4° from a": 7.6, "along b": 31, "at 4° from the normal to the ab plane": 38}, "hole_density_of_states_mass_mₑ": 19, "effective_density_of_valence_states_at_300_K_per_cm3": 2e+21, "valence_top_at": "zone-boundary point k = (0, 0.5, 0.5)", "distance_to_the_next_valence_band_eV": 0.0}, "ground_state": {"method": "r²SCAN", "program": "our DFT code", "energy_above_hull_meV_per_atom": 0, "magnetic_order_without_4f_moments": "none"}, "notes_on_the_results": {"notes": ["Two bands meet at the valence top."], "on_the_method": {"known_error": "We have no test on bands as narrow as its holes', whose masses depend strongly on the functional, and whose real carriers often hop as small polarons."}}, "run_times": {"this_property": ["Our DFT code, r²SCAN single point with band energies, 5 runs (34 atoms, 24 k-points): from 15 s (bands at 42 k-points) to 42 s (bands at 320 k-points) on 16 vCPUs (AMD EPYC), summing to 2.5 min.", "BoltzTraP2, band interpolation and Boltzmann transport (34 atoms, 9 bands, 416 irreducible k-points): 5 s on 4 vCPUs (AMD EPYC).", "Together these used 41 vCPU-minutes."]}}